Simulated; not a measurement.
{"formula": "SrPbAc2O6", "space_group": "R3", "property": "electric field gradients and quadrupole couplings", "method": {"name": "r²SCAN", "program": "dft", "known_error": "In our tests on 74 crystals, 83 quadrupole couplings of various elements lay typically 10% from the measured ones, and within 25% four times in five, though small ones can be far off."}, "notes": ["The gradients are for atoms at rest. Vzz is the tensor's principal value of largest size. A coupling is the size of eQVzz/h, for the isotope's tabulated quadrupole moment Q (Stone, IAEA, INDC(NDS)-0833, 2021). A site's number counts its element's sites in the structure's order.", "Spin–orbit coupling is left out, which can move the gradients at and beside Pb. In our tests it moved some heavy elements' by next to nothing, and Bi's in Bi₂Se₃ by over half.", "The remaining notes are on the crystal's structure and ground state.", "The gap in r²SCAN is typically 20 to 30% too narrow, by our tests."], "structure": {"cell": {"a": 6.215, "c": 15.392}, "sites": [["Sr", "3a", 0, 0, 0], ["Pb", "3a", 0, 0, 0.4925], ["Ac", "3a", 0, 0, 0.2693], ["Ac", "3a", 0, 0, 0.7681], ["O", "9b", 0.0594, 0.3353, 0.5591], ["O", "9b", 0.0746, 0.6901, 0.0647]], "relaxed_in": "r²SCAN", "starting_structure": "a calculated one from the Alexandria database"}, "values": {"sites": {"Sr": {"Vzz_1e21_V_per_m2": 5.14, "asymmetry": 0.0, "isotope": "87Sr", "quadrupole_coupling_size_MHz": 37.9, "highest_NQR_line_MHz": 6.32}, "Pb": {"Vzz_1e21_V_per_m2": 2.99, "asymmetry": 0.0}, "Ac1": {"Vzz_1e21_V_per_m2": 23.8, "asymmetry": 0.0}, "Ac2": {"Vzz_1e21_V_per_m2": 41.4, "asymmetry": 0.0}, "O1": {"Vzz_1e21_V_per_m2": 7.63, "asymmetry": 0.19, "Vzz_axis": "towards a neighbouring Pb", "isotope": "17O", "quadrupole_coupling_size_MHz": 4.72, "highest_NQR_line_MHz": 1.41}, "O2": {"Vzz_1e21_V_per_m2": 5.29, "asymmetry": 0.49, "Vzz_axis": "towards a neighbouring Pb", "isotope": "17O", "quadrupole_coupling_size_MHz": 3.27, "highest_NQR_line_MHz": 0.941}}}, "ground_state": {"method": "r²SCAN", "program": "dft", "energy_above_hull_meV_per_atom": 49, "magnetic_order": "none"}, "notes_on_the_results": {"notes": ["By Löwdin's projections, O1's p orbital along the axis of Vzz holds 1.52 electrons, and the two across it 1.71 each on average; O2's p orbital along the axis of Vzz holds 1.56 electrons, and the two across it 1.69 each on average. These counts move charge from anions to cations, so they compare only between sites with like neighbours, and to about 0.03 electron. In our tests an imbalance of under 0.2 electron followed the gradient poorly.", "We haven't compared a gradient at Pb, Ac1 and Ac2 with measurement, so the known error doesn't cover it."]}, "run_times": {"this_property": ["r²SCAN single point with electric field gradients (10 atoms, 6×6×6 k-mesh): 32 s on 4 vCPUs (Intel Xeon).", "r²SCAN single point (10 atoms, 6×6×6 k-mesh): 40 s on 4 vCPUs (Intel Xeon).", "Together these used 4.8 vCPU-minutes."]}}